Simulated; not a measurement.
{"series": "Scattering at Mo(110), under a thin layer or a sheet", "what_changes": "the layer", "about": "These values are gathered from the members' own records, and the series may have further members that aren't given here. A pair of members is compared in the methods that have both. The methods disagree on it if two put it in opposite orders, each by more than any stated margin, and it's otherwise too close to tell if one is within that margin. Signs are counted likewise. A percentage is null where the mean size is within the margin. Agreement between methods doesn't show that they're right.", "quantities": [{"quantity": "drift_lost", "methods_and_checks": ["Plane-wave PAW DFT in the DFT code gave the probabilities with which the face reflects each Bloch state at the Fermi level of a half-infinite crystal into each other one. Boltzmann's equation then gave what that costs a current along the face, with the crystal's own band velocities and one mean free path for all states. Nothing is fitted. Structures were relaxed in r²SCAN (with rVV10 under a sheet), in cells about 1 nm wide, but for steps and ordered layers. A learned potential first relaxed any defects and roughness, and annealed or melted any cover that was laid at random, which may have ordered. All methods share those structures. Faces and their endings were chosen by their geometry, and not by their energies. drift_lost is 0 for a face that keeps every electron's velocity along it, and 1 for a diffuse one, and it passes 1 where electrons are turned back. One minus it is the specularity that gives a thick film the same resistivity under Fuchs' boundary condition on this crystal's own Fermi surface. That isn't the one that the free-electron formula would fit, nor the share that keeps its wavevector. The added resistivity times the thickness is for one such face on a film that is much thicker than the mean free path, and doesn't depend on that path. Both are means over the current's directions in the face, unless one is named. A point defect's cross-section is the rise in drift_lost over the flat bare face's, times the area for each defect. The atoms are frozen. Left out are roughness on scales beyond the cell, any conduction by surface states or by a covering layer itself, collisions while an electron lingers at the face, and a thin film's own quantised bands. This method missed its lab check. The main method differed from 14 measured rises in resistivity of thin single-crystal films, of 6 elemental metals, by a factor of 1.8 on average (all too low), with a guessed roughness or cover and the other face diffuse. In the one magnet it was over fourfold too low. It differed from 12 measured effects of covering or roughening a face by a factor of 2.0 on average, and on differences between one metal's covers did hardly better than predicting none. Nearly all of those measurements are from one laboratory. No compound has a firm check. Earlier calculations of scattering at faces missed too. For adsorbates in eight small cells, a cutoff of 570 eV, a thicker slab and a denser self-consistent mesh each moved drift_lost by at most 1.5%, four times the summed k-points by at most 3% (but one bare face's by 7%), and a deeper and finer relaxation by at most 6%. Cells 1.5 times as wide moved it by at most 3% for four rough faces and by +13% for an oxidised one, and raised four lone adsorbates' cross-sections by 0 to 23%. A smearing of 0.2 eV can itself change a face's reflections. Quantum wave packets, in tight-binding models fitted to DFT, were run on wide unrelaxed films 4 to 10 nm thick, with a lifetime of 15 fs. Their rise over the bulk's resistivity was the following multiple of this model's for the same finite film: 1.07 to 1.4 for rough Cu(111) and Cu(100), 1.4 to 1.6 for rough Rh(111), 1.6 to 2.4 for rough Mo(100), 0.8 to 0.9 for flat Cu(111), 1.2 to 1.3 for flat Rh(111), and 1.6 to 1.9 for flat Mo(100). On flat Cu(100) they gave a rise of 2 to 4%, where this model gives under 0.5%."], "members": [{"member": "flat and bare", "r²SCAN": 0.106, "PBEsol": 0.108, "LAK": 0.093}, {"member": "a thin quenched layer of Al2O3", "r²SCAN": 0.641, "PBEsol": 0.647, "LAK": 0.644}, {"member": "a thin quenched layer of Co"}, {"member": "a thin quenched layer of MoO2"}, {"member": "a thin quenched layer of MoO3", "note": "Its own record has a doubt.", "r²SCAN": 0.611, "PBEsol": 0.643, "LAK": 0.597}, {"member": "a thin quenched layer of MoOCl2"}, {"member": "a thin quenched layer of Ru", "note": "So thin a metal can crystallise as it cools, and its scattering then hangs on how its count of atoms fits the cell. Here each sample formed planes, of 16+16 atoms. The two samples have the same energy within 5 meV, and are probably one ordered structure, so their mean isn't one over disorder.", "r²SCAN": 0.417, "PBEsol": 0.437, "LAK": 0.396}, {"member": "a thin quenched layer of Si3N4", "r²SCAN": 0.733, "PBEsol": 0.756, "LAK": 0.734}, {"member": "a thin quenched layer of SiC", "r²SCAN": 0.739, "PBEsol": 0.759, "LAK": 0.734}, {"member": "a thin quenched layer of SiO2", "r²SCAN": 0.717, "PBEsol": 0.731, "LAK": 0.716}, {"member": "a thin quenched layer of SiO2 with about 4 more O atoms on each nm²"}, {"member": "a thin quenched layer of SiOCH"}, {"member": "a thin quenched layer of Ta", "note": "So thin a metal can crystallise as it cools, and its scattering then hangs on how its count of atoms fits the cell. Here each sample formed planes, of 16+16 atoms. The two samples have the same energy within 5 meV, and are probably one ordered structure, so their mean isn't one over disorder.", "r²SCAN": 0.089, "PBEsol": 0.076, "LAK": 0.089}, {"member": "a thin quenched layer of TaN", "note": "Its two samples' drift_lost differs by 0.07.", "r²SCAN": 0.745, "PBEsol": 0.764, "LAK": 0.738}, {"member": "a thin quenched layer of TiN", "note": "So thin a layer of TiN can crystallise as it cools, and its scattering then hangs on how its count of atoms fits the cell.", "r²SCAN": 0.737, "PBEsol": 0.757, "LAK": 0.727}]}]}